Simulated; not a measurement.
{"material": "amorphous Si₅₇H₃₀N₁₃ at 2.088 g/cm³", "family": "covalent amorphous films", "design": {"base": "Si", "second": "H", "second_percent": 30, "third": "N", "third_percent": 13, "fourth": null, "fourth_percent": 0, "packing": 91}, "nominal_atomic_percent": {"H": 30.0, "N": 13.0, "Si": 57.0}, "method": "One cell of this glass, which learned potentials quenched from the melt and DFT then relaxed. One cell's values scatter about the glass's. Springs hindered gas molecules from forming while it was hot, and where there is Si they also hinder any O from bonding to C or H. The density is an input. So fast a quench leaves far more dangling bonds than a real film has, and the composition may really crystallise or unmix. VASP then calculated the cells in r²SCAN+rVV10 at one k-point, without spin. A cell counts as relaxed if no force is over 0.15 eV/Å. A learned potential proposes how the ions follow a strain or a field, and directions in which it slides are pinned. That can leave one cell's modulus a fifth too high. The moduli are Voigt's averages, an upper bound. Neighbours are counted within 0.4 Å of the sum of their covalent radii but not across four-membered rings, and their means are over the atoms other than hydrogen. The mean bond length averages each kind of bond's median, and leaves out bonds to hydrogen. The formation energy is from the elements' crystals and molecules, whose runs had their own cutoff and k-meshes, with no correction. The electrons' responses are plain r²SCAN's. The spectrum is of independent electrons on a finer mesh, with the empty bands raised by HSE06's shift. The index is at 633 nm, from ε∞ in a finite field, with that spectrum's dispersion. A defect's absorption can pull a cell's index below √ε∞.", "check_against_measurements": {"summary": "Against measurements on deposited films, at their measured densities, this method's mean error, and its root-mean-square error in a change, were: Young's modulus 15% high and 31% (9 cases, and 4 with no value); index 31% high and 76% (10 cases, and 7 with no value); dielectric constant κ 4% low and 23% (13 cases, and 1 with no value). Over amorphous materials of all sorts, they were 1% high and 2% for 50 bond lengths, and 1% high and 13% for 53 coordination numbers. The index did no better than predicting no change. No formation energy or thermal conductivity was compared.", "properties": {"Young's modulus": {"bar": "missed, with an error in a change of 31%, against a bar of 22% and 143% for predicting no change", "least_change_taken_as_resolved": "37%"}, "dielectric constant κ": {"bar": "missed, with an error in a change of 23%, against a bar of 15% and 40% for predicting no change", "least_change_taken_as_resolved": "27%"}, "mean bond length": {"bar": "missed, with an error in a change of 2.7% among films, against a bar of 2% and 22% for predicting no change", "least_change_taken_as_resolved": "4%"}, "mean coordination number": {"bar": "missed, with an error in a change of 13% (15% among films), against a bar of 10% and 69% for predicting no change", "least_change_taken_as_resolved": "17%"}}, "failed": {"refractive index": "an error in a change of 76%, against a bar of 3.5% and 18% for predicting no change"}}, "atoms_in_the_cell": {"H": 38, "N": 16, "Si": 72}, "density_g_per_cm3": 2.088, "youngs_modulus_gpa": 83.96, "mean_coordination": 3.83, "mean_bond_length_angstrom": 2.17, "formation_energy_ev_per_atom": -0.06, "pressure_gpa": 0.843, "bulk_modulus_gpa": 53.327, "shear_modulus_gpa": 33.92, "failures": [], "structure_from_the_learned_potential": {"cubic_cell_side_angstrom": 12.202, "positions_angstrom": {"H": [[11.592, 9.179, 2.51], [9.991, 0.156, 2.137], [0.214, 5.129, 10.572], [1.821, 4.21, 10.635], [11.275, 0.324, 0.05], [3.857, 10.816, 4.202], [9.775, 10.629, 11.704], [12.008, 1.737, 8.931], [1.922, 11.664, 11.281], [2.089, 3.101, 3.431], [1.111, 10.594, 6.819], [4.251, 1.138, 11.699], [11.989, 9.861, 11.88], [8.094, 10.726, 3.6], [0.011, 5.568, 6.234], [7.464, 5.931, 7.657], [4.363, 2.46, 2.962], [2.503, 2.537, 5.836], [2.143, 8.156, 5.881], [2.305, 1.893, 10.632], [11.65, 9.608, 5.393], [1.939, 10.625, 9.061], [11.277, 12.106, 10.083], [2.289, 7.688, 11.584], [0.935, 7.646, 9.819], [1.897, 2.307, 8.171], [10.253, 11.019, 4.051], [5.207, 3.929, 0.219], [9.417, 8.97, 3.402], [12.082, 2.701, 6.506], [1.203, 0.662, 6.666], [1.492, 8.828, 4.05], [1.232, 11.148, 4.589], [12.116, 7.235, 11.858], [11.944, 3.775, 3.98], [7.841, 7.629, 6.617], [3.072, 10.192, 10.775], [0.36, 2.703, 11.763]], "N": [[2.679, 2.577, 0.964], [2.63, 4.589, 11.122], [2.614, 10.118, 2.08], [11.652, 2.172, 1.911], [3.638, 7.519, 3.36], [9.74, 9.659, 11.397], [10.424, 3.927, 0.113], [0.029, 1.206, 4.407], [0.267, 11.649, 2.167], [3.506, 5.286, 1.507], [2.565, 0.576, 3.099], [0.703, 9.677, 0.082], [1.983, 12.097, 0.001], [0.833, 4.659, 1.189], [1.352, 7.513, 1.803], [9.165, 9.314, 5.8]], "Si": [[11.286, 0.51, 1.512], [8.953, 6.176, 4.595], [4.461, 10.657, 10.528], [10.62, 6.135, 2.871], [5.653, 9.867, 5.319], [0.997, 0.031, 3.618], [0.801, 10.207, 8.21], [9.014, 3.033, 7.78], [6.876, 8.612, 1.07], [6.792, 11.374, 3.907], [5.185, 5.184, 1.017], [9.495, 5.886, 9.684], [7.909, 3.58, 2.354], [2.447, 4.286, 0.611], [5.686, 3.65, 9.472], [0.652, 5.738, 7.576], [3.774, 5.089, 9.91], [5.035, 7.809, 4.4], [8.043, 4.043, 9.633], [5.225, 6.907, 9.883], [7.476, 9.62, 8.724], [6.318, 6.784, 11.916], [10.315, 7.698, 8.511], [8.588, 1.153, 12.152], [0.528, 7.892, 8.413], [7.203, 12.096, 10.884], [10.405, 10.43, 5.403], [1.073, 7.994, 0.163], [9.593, 2.954, 11.107], [10.9, 2.706, 9.169], [2.943, 2.192, 2.645], [6.199, 1.955, 11.265], [2.784, 1.387, 11.932], [3.129, 5.797, 3.149], [9.461, 7.674, 6.309], [6.343, 5.128, 2.996], [4.258, 10.123, 7.179], [8.657, 6.486, 11.78], [2.883, 2.898, 7.23], [7.084, 7.292, 3.312], [9.046, 2.549, 4.102], [11.937, 3.39, 0.71], [2.298, 8.546, 2.848], [4.992, 2.156, 7.762], [6.813, 1.841, 1.276], [9.584, 9.567, 9.66], [11.369, 2.461, 3.592], [4.747, 4.694, 4.659], [5.986, 10.659, 0.121], [11.597, 4.869, 9.366], [2.895, 5.161, 7.668], [6.047, 5.716, 8.048], [7.033, 11.853, 8.604], [10.339, 8.418, 2.39], [7.573, 9.253, 6.48], [11.021, 11.219, 8.918], [8.295, 0.917, 7.116], [5.68, 12.034, 1.971], [6.076, 2.991, 5.754], [7.377, 1.162, 4.977], [4.722, 12.053, 8.508], [1.384, 10.885, 1.08], [2.878, 8.166, 7.197], [5.258, 9.056, 9.071], [9.134, 8.576, 0.419], [9.433, 4.931, 1.135], [3.576, 11.388, 2.854], [0.815, 5.933, 2.426], [12.158, 1.26, 6.145], [10.394, 12.172, 6.928], [4.572, 6.383, 6.377], [8.373, 4.079, 5.729]]}}, "structure_relaxed_by_dft": {"cubic_cell_side_angstrom": 12.202, "positions_angstrom": {"H": [[11.641, 9.149, 2.65], [9.948, 0.193, 2.216], [0.329, 5.116, 10.572], [1.919, 4.097, 10.568], [11.142, 0.219, 0.085], [3.836, 10.73, 4.12], [9.716, 10.637, 11.695], [12.046, 1.75, 8.845], [1.422, 11.859, 11.223], [2.118, 3.076, 3.428], [1.046, 10.78, 6.948], [4.168, 0.626, 12.188], [11.876, 9.797, 11.889], [8.068, 10.552, 3.584], [0.047, 5.644, 6.261], [7.573, 5.977, 7.765], [4.39, 2.386, 2.985], [2.467, 2.766, 5.83], [2.255, 8.04, 5.973], [2.694, 1.757, 10.635], [11.587, 9.571, 5.422], [1.874, 10.723, 9.216], [11.079, 0.059, 10.105], [2.211, 7.654, 11.534], [0.797, 7.761, 9.88], [1.884, 2.603, 8.181], [10.245, 11.037, 4.071], [5.303, 3.94, 0.131], [9.409, 8.895, 3.422], [11.974, 2.739, 6.451], [1.203, 0.791, 6.737], [1.56, 8.863, 4.027], [1.264, 11.138, 4.62], [12.037, 7.169, 11.89], [11.933, 3.779, 3.933], [7.775, 7.584, 6.594], [3.037, 10.351, 10.915], [0.424, 2.634, 11.734]], "N": [[2.731, 2.538, 0.948], [2.691, 4.525, 11.078], [2.602, 10.106, 1.983], [11.672, 2.127, 1.893], [3.66, 7.502, 3.313], [9.735, 9.657, 11.401], [10.509, 3.908, 0.081], [0.057, 1.198, 4.407], [0.22, 11.594, 2.202], [3.574, 5.249, 1.46], [2.559, 0.533, 3.045], [0.594, 9.622, 0.093], [1.694, 12.146, 12.162], [0.894, 4.609, 1.165], [1.348, 7.485, 1.789], [9.065, 9.332, 5.772]], "Si": [[11.243, 0.462, 1.539], [8.943, 6.154, 4.583], [4.434, 10.71, 10.577], [10.645, 6.102, 2.856], [5.561, 9.886, 5.324], [0.996, 12.195, 3.62], [0.748, 10.341, 8.328], [9.026, 3.046, 7.766], [6.947, 8.6, 1.115], [6.816, 11.294, 3.9], [5.256, 5.175, 0.956], [9.593, 5.917, 9.676], [7.949, 3.503, 2.302], [2.507, 4.237, 0.567], [5.769, 3.711, 9.414], [0.713, 5.859, 7.585], [3.869, 5.091, 9.918], [4.997, 7.81, 4.436], [8.132, 4.093, 9.635], [5.271, 6.947, 9.888], [7.392, 9.622, 8.725], [6.395, 6.807, 11.912], [10.261, 7.771, 8.468], [8.533, 1.226, 12.052], [0.457, 8.008, 8.457], [7.248, 12.049, 10.852], [10.354, 10.416, 5.411], [1.01, 7.951, 0.153], [9.667, 2.968, 11.053], [10.963, 2.743, 9.098], [2.965, 2.158, 2.631], [6.211, 1.902, 11.198], [2.83, 1.236, 12.014], [3.186, 5.766, 3.102], [9.385, 7.696, 6.285], [6.422, 5.099, 2.935], [4.168, 10.215, 7.207], [8.733, 6.467, 11.787], [2.894, 3.131, 7.215], [7.069, 7.29, 3.328], [9.075, 2.512, 4.081], [12.007, 3.334, 0.684], [2.316, 8.538, 2.797], [4.963, 2.237, 7.74], [6.738, 1.831, 1.214], [9.501, 9.596, 9.665], [11.392, 2.44, 3.572], [4.822, 4.622, 4.56], [6.047, 10.628, 0.11], [11.701, 4.894, 9.364], [3.017, 5.422, 7.676], [6.127, 5.758, 8.04], [6.973, 11.872, 8.571], [10.391, 8.401, 2.427], [7.493, 9.229, 6.489], [10.921, 11.29, 8.987], [8.296, 0.91, 7.117], [5.722, 11.991, 1.963], [6.092, 2.896, 5.692], [7.435, 1.086, 4.946], [4.659, 12.143, 8.56], [1.297, 10.855, 1.043], [2.767, 8.239, 7.384], [5.174, 9.102, 9.084], [9.199, 8.561, 0.446], [9.486, 4.877, 1.115], [3.586, 11.355, 2.778], [0.866, 5.882, 2.401], [12.145, 1.29, 6.146], [10.392, 12.164, 6.929], [4.782, 6.253, 6.237], [8.361, 4.042, 5.707]]}}, "run_times": ["melt and quenches on learned NEPs in LAMMPS, and an anneal on PET-MAD-S 1.6, 6 runs (126 to 130 atoms): 3,406 to 6,009 s each on 4 vCPUs (AMD EPYC, Intel Xeon).", "r²SCAN+rVV10 relaxation in VASP, 6 runs (126 to 130 atoms): 781 to 1,243 s each on 16 vCPUs (AMD EPYC).", "r²SCAN response to a field in VASP, 4 runs (126 to 130 atoms): 1,390 to 3,103 s each on 16 vCPUs (AMD EPYC, Intel Xeon).", "r²SCAN+rVV10 force constants in VASP, 4 runs (126 to 130 atoms): 647 to 1,317 s each on 16 vCPUs (AMD EPYC, Intel Xeon).", "r²SCAN+rVV10 elastic constants in VASP, 6 runs (126 to 130 atoms): 833 to 1,875 s each on 16 vCPUs (AMD EPYC, Intel Xeon).", "HSE06 levels in VASP, 4 runs (126 to 130 atoms): 123 to 176 s each on 16 vCPUs (AMD EPYC, Intel Xeon).", "r²SCAN optical spectrum in VASP, 4 runs (126 to 130 atoms): 391 to 1,211 s each on 16 vCPUs (AMD EPYC).", "r²SCAN response to a field in VASP (again, by damped steps, as the Born charges had missed their sum rule) (130 atoms): 8,927 s on 16 vCPUs (AMD EPYC)."]}